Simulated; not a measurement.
{"formula": "Au2GeP2", "space_group": "C2/m", "property": "relaxed structure and formation energy", "method": {"name": "r²SCAN", "program": "dft", "known_error": "On compounds other than oxides and halides in our tests, it missed measured formation enthalpies by 0.06 eV per atom and volumes by 1.6% on average. Its competing phases and elements may have used any of our builds. Put on one zero, their energies agreed within 0.13 meV per atom in nine of ten, but about one magnetic run in fifty ended in another state."}, "notes": ["A learned potential took the relaxation's first steps, and DFT finished it. No distortion of lower symmetry was looked for, except any that an order of spins or orbitals brings, so the crystal may be unstable against one.", "The values with spin–orbit coupling rest on a further run, with no atom moved. All the others leave it out.", "The hull is built from a list of measured and predicted phases of these elements, in the same method. Most of those were relaxed by a learned potential and then loosely by DFT, which in a few left the potential's cell as it was.", "In our tests the cohesive energies of 22 transition metals missed by 0.4 eV per atom on average, and a compound carries its elements' errors in proportion.", "The states at the Fermi level are averaged over about 0.1 eV.", "A label such as Au1 counts that element's sites, in the structure's order.", "The formation energy is relative to fcc Au, diamond Ge and black P (measured enthalpies usually start from red P or else from white P, which lies higher)."], "structure": {"cell": {"a": 5.966, "b": 14.935, "c": 4.78, "beta": 114.32}, "sites": [["Au", "4e", 0.25, 0.25, 0], ["Au", "4h", 0, 0.1124, 0.5], ["Ge", "4i", 0.2912, 0, 0.9929], ["P", "8j", 0.1863, 0.3765, 0.6842]], "relaxed_in": "r²SCAN", "before_relaxation": {"source": "a calculated one, made by putting other elements into a structure from the Materials Project or the Crystallography Open Database and relaxing it with the learned potential PET-OMat", "space_group": "C2/m", "cell": {"a": 6.047, "b": 14.939, "c": 4.854, "beta": 114.91}, "sites": [["Au", "4e", 0.25, 0.25, 0], ["Au", "4h", 0, 0.1106, 0.5], ["Ge", "4i", 0.2917, 0, 0.9931], ["P", "8j", 0.1879, 0.3759, 0.6813]]}}, "values": {"formation_energy_eV_per_atom": -0.101, "energy_above_hull_meV_per_atom": 71, "cohesive_energy_eV_per_atom": 3.6, "band_gap_eV": 0.0, "states_at_fermi_level_per_eV_per_atom": 0.31, "unenhanced_sommerfeld_coefficient_mJ_per_K2_per_mol_of_atoms": 0.72, "density_g_per_cm3": 9.05, "volume_Å3_per_atom": 19.4, "magnetic_order": "none", "formation_energy_with_spin_orbit_eV_per_atom": -0.106, "band_gap_with_spin_orbit_eV": 0.0, "states_at_fermi_level_with_spin_orbit_per_eV_per_atom": 0.3, "dimensions_of_bonding": 3, "is_polar": false, "nearest_neighbours_Å": {"P–P": 2.2, "Au–P": 2.35, "Ge–P": 2.37}, "neighbours": {"Au1": "2 P at 2.35 Å (180° apart) and 4 Au (2 at 2.98 and 2 at 3.04 Å)", "Au2": "2 P at 2.38 Å (172° apart), 2 Ge at 2.83 Å and 2 Au at 3.04 Å", "Ge": "2 P at 2.37 Å, 1 Ge at 2.46 Å and 2 Au at 2.83 Å", "P": "1 P at 2.20 Å, 2 Au at 2.35 and 2.38 Å and 1 Ge at 2.37 Å"}, "lowest_mixture_of_other_formulas": [{"formula": "AuGeP", "space_group": "Cc", "share_of_atoms": 0.6, "formation_energy_eV_per_atom": -0.181, "structure_is_from": "our own calculations"}, {"formula": "AuP", "space_group": "Imma", "share_of_atoms": 0.4, "formation_energy_eV_per_atom": -0.157, "structure_is_from": "Alexandria"}], "energy_above_that_mixture_meV_per_atom": 71}, "notes_on_the_results": {"notes": ["Another structure of this formula, one built by analogy with a form of Au₂PbP₂, in space group Cmcm, lies 125 meV per atom above the crystal.", "No lower state came from starting with parallel spins."]}, "run_times": {"relaxation_and_ground_state": ["The learned potential PET-MAD, first guess at the structure, which DFT may not use (10 atoms): 9 s on 4 vCPUs (AMD EPYC).", "r²SCAN single point, 2 runs (10 atoms): 12 s (162 k-points, light settings) and 14 s (48 k-points, spin-polarised) on 4 vCPUs (AMD EPYC).", "r²SCAN single point, 3 runs (10 atoms): from 8 s (162 k-points, spin-polarised, light settings) to 12 s (540 k-points) on 16 vCPUs (AMD EPYC), summing to 29 s.", "r²SCAN relaxation (10 atoms, 240 k-points, 6 steps): 15 s on 16 vCPUs (AMD EPYC).", "r²SCAN single point with band energies (10 atoms, 256 k-points, bands at 356 k-points): 17 s on 16 vCPUs (AMD EPYC).", "r²SCAN single point with density of states (10 atoms, 90 k-points, 720-point k-mesh for the density of states): 12 s on 16 vCPUs (AMD EPYC).", "r²SCAN+SOC single point with density of states (10 atoms, 90 k-points, 720-point k-mesh for the density of states): 31 s on 16 vCPUs (AMD EPYC).", "Together these used 30 vCPU-minutes."]}}